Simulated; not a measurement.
{"material": "amorphous SiO₂/largely crystalline HfO₂ with an oxide layer of 50% Nb and 50% Zr, at 10.9×10¹⁴ cations/cm²", "family": "thinner and thicker dipole layers between amorphous silica and largely crystalline hafnia", "design": {"dopant": "Zr", "codopant": "Nb", "share": 50, "cations": 12}, "added_cations_1e14_per_cm2": {"Nb": 5.44, "Zr": 5.44}, "method": "Learned potentials made this structure. NEP89 quenched the two films, and PET-MAD relaxed them, and then, with every mass set to 25 u, melted the middle of the stack at 5000 K, held it at 3200 K for 4.5 ps, cooled it to 1400 K in 9 ps and then to 100 K, and relaxed it. r²SCAN at 500 eV (PAW, Γ point, dipole correction) then relaxed it for up to 12 steps, towards 0.12 eV/Å. Atoms tagged 0 stayed where the potentials put them, and those tagged 2 moved as one body. The undoped stacks' and crystalline oxides' values were calculated beforehand in the DFT code, with the same PAW files. A threshold shift is the vacuum step of a blank, which is the same stack with a layer of HfO₂, less this stack's. The blank's layer has as many cations as this one. What HSE06 adds to the blank is taken from a blank with eight. No cell was tested for whether bonds still join the silica to the hafnia.", "check_against_measurements": "At this dose the method failed its check. With La, Al and Y, mean shifts from the blank were 0.37 V off, where predicting no shift gives 0.29, though the three came out in the measured order. From the stack with no layer, which wasn't the check's zero, they were 0.20 V off. The measured values were interpolated or scaled from other doses, and the other elements and quantities are unchecked at this one. No measured shift was compared for Nb. No measured shift was compared for Zr.", "limits": "There is no silicon channel, gate metal or fixed charge, and the layer was put at the interface by hand. The potentials have no explicit long-range electrostatics. PET-MAD's energies favour large dipoles more than r²SCAN's do, so it probably exaggerates differences between layers. The slab's free faces can set its gap. The melt's height is fixed by an assumed volume for each oxide, which the added thickness mostly repeats.", "note": "This is one small glass. Its step scatters from glass to glass by 0.6 to 1.2 V, depending on the layer, so only the mean of many is a prediction. A state's shares are as the DFT code divides it among the atoms, and another division would give other shares.", "zero_of_the_shifts": "The blank only adds HfO₂ to HfO₂, which should shift nothing, yet its vacuum step lies 0.41 ± 0.05 V from that of the stack with no layer, for an unknown cause. So the zero of these shifts is unsure by about that much, and those from the blank were mostly more negative than the measured ones. This layer's mean shift is negative from the blank and positive from the stack with no layer, so the calculation doesn't show which way it moves a threshold.", "threshold_shift_of_all_cells_V": {"mean": -0.252, "standard_error": 0.07, "cells": 127, "mean_from_the_stack_with_no_layer": 0.148}, "r2SCAN": {"vacuum_step_hafnia_less_silica_eV": -1.474, "slab_gap_eV": 3.23, "highest_filled_state_shares": {"O": 0.95, "Si": 0.0, "Hf": 0.01, "Zr": 0.02, "Nb": 0.01}, "lowest_empty_state_shares": {"O": 0.32, "Si": 0.0, "Hf": 0.06, "Zr": 0.02, "Nb": 0.6}, "threshold_shift_V": -0.243, "largest_force_left_eV_per_angstrom": 0.076, "dopants": {"Nb": {"effective_coordination_number": 4.28, "oxygen_bond_angstrom": 1.889, "share_of_its_oxygens_on_Si": 0.2, "share_of_its_oxygens_on_Hf": 0.28}, "Zr": {"effective_coordination_number": 4.96, "oxygen_bond_angstrom": 2.062, "share_of_its_oxygens_on_Si": 0.19, "share_of_its_oxygens_on_Hf": 0.31}}, "Si_O_Si_bridges": 43, "oxygens_on_one_Si": 10, "O_O_bonds": 0}, "structure_from_the_learned_potentials": {"cell_angstrom": [10.5, 10.5, 31.0], "elements": "O O Si O O O O O O Si Si Si Si O O Si O Si O O O Si Si O O Si O O Si O O O O Si O Si Si O O Si O O O O O O O O Si O O O Si O O O O Si Si Si Si O Si Si O O O O O Si O O Hf O O Hf O Hf Hf O O O Hf Hf O O Hf O Hf O Hf O O O Hf O Hf O O O O O Hf O O O O O O O O O O O O O O O O Hf O O Hf Hf O O O Hf O O Hf Hf O O O Hf O O Hf Hf O Hf Hf Hf O Zr O O O O O Zr O O Nb O Zr Zr Nb O O O Zr Nb Zr O O O O O O O Nb Nb O O O O O O Nb O O", "tags": "110010010100100011101110111010101001111001101001011001010110000100111010212121212121211122222212111112212222111211112111111211222211222212212122111111111111111111111111111111111111111", "positions_angstrom": [[10.146, 2.871, 12.639], [4.41, 8.614, 9.905], [0.344, 5.976, 6.213], [9.718, 9.804, 5.401], [3.263, 4.51, 9.877], [4.152, 6.838, 7.9], [7.251, 0.693, 5.286], [8.753, 6.705, 11.179], [0.529, 8.757, 7.52], [9.971, 8.684, 16.111], [0.458, 9.596, 8.892], [3.5, 6.407, 6.472], [5.642, 3.75, 11.93], [6.832, 5.11, 6.763], [0.654, 3.058, 7.944], [5.507, 4.121, 6.631], [6.972, 10.41, 9.739], [9.36, 8.221, 11.09], [7.752, 5.574, 9.114], [6.113, 8.684, 7.905], [0.854, 2.405, 10.444], [4.156, 3.238, 9.358], [8.184, 5.264, 10.642], [4.323, 5.068, 6.016], [3.099, 6.787, 11.162], [1.372, 9.438, 11.768], [1.769, 4.78, 12.141], [5.189, 3.599, 8.139], [1.352, 2.022, 8.955], [5.562, 2.706, 5.759], [5.828, 2.932, 13.345], [8.28, 10.356, 7.489], [8.335, 9.328, 11.697], [6.818, 10.139, 8.172], [4.544, 0.043, 5.369], [10.487, 0.485, 14.075], [3.127, 5.202, 11.342], [5.266, 7.961, 12.307], [9.674, 8.828, 9.596], [5.759, 1.071, 5.922], [3.595, 9.379, 7.52], [4.436, 4.814, 12.224], [5.117, 2.862, 10.64], [9.48, 6.137, 7.142], [2.993, 2.13, 8.929], [8.721, 3.647, 7.493], [3.735, 7.748, 5.51], [1.53, 9.6, 10.14], [0.486, 8.895, 5.886], [8.952, 1.357, 10.737], [6.642, 7.016, 15.005], [1.92, 6.02, 6.69], [4.563, 8.34, 8.324], [9.295, 4.082, 10.562], [1.916, 9.595, 5.441], [6.957, 4.647, 11.523], [0.292, 7.362, 5.316], [3.943, 8.14, 11.376], [7.776, 0.256, 11.098], [8.717, 0.44, 6.017], [3.476, 9.358, 5.891], [0.119, 4.393, 5.734], [10.071, 3.192, 6.728], [9.868, 2.647, 11.054], [9.642, 1.796, 6.016], [0.574, 0.648, 8.516], [2.917, 9.133, 12.169], [0.843, 0.194, 12.683], [6.819, 0.921, 12.17], [8.234, 5.179, 7.63], [9.778, 7.153, 15.587], [5.866, 0.78, 7.519], [6.627, 5.874, 24.188], [10.197, 5.594, 21.992], [4.878, 6.988, 23.897], [6.709, 6.936, 20.351], [6.625, 4.501, 25.66], [4.879, 4.268, 21.556], [1.379, 3.211, 25.288], [6.765, 3.091, 21.564], [3.128, 4.502, 25.659], [3.887, 8.022, 14.806], [8.378, 8.461, 25.284], [3.13, 1.718, 20.39], [1.38, 9.716, 23.701], [0.24, 0.872, 18.053], [8.38, 4.272, 21.614], [10.011, 3.06, 21.592], [3.126, 5.874, 24.185], [3.127, 9.751, 25.66], [10.128, 0.628, 24.184], [10.128, 4.504, 25.661], [3.128, 2.061, 25.714], [6.628, 7.311, 25.713], [1.269, 9.477, 21.654], [1.379, 4.465, 23.704], [10.059, 6.917, 20.288], [10.383, 3.637, 17.31], [3.033, 7.951, 18.752], [6.564, 5.577, 22.033], [5.18, 1.54, 15.598], [8.376, 4.466, 23.705], [8.378, 3.21, 25.287], [10.072, 8.282, 21.948], [10.128, 2.063, 25.712], [3.127, 7.31, 25.71], [4.878, 1.739, 23.897], [10.128, 7.314, 25.712], [1.437, 0.38, 20.217], [0.894, 8.478, 19.874], [6.964, 7.038, 18.205], [8.376, 9.715, 23.7], [0.741, 8.623, 17.117], [10.148, 0.37, 21.987], [3.104, 3.127, 21.868], [3.175, 8.291, 21.479], [8.377, 6.99, 23.896], [8.381, 0.351, 20.113], [6.701, 8.276, 21.972], [6.561, 1.579, 20.154], [4.74, 0.433, 20.072], [5.568, 9.2, 16.946], [10.124, 1.597, 20.146], [6.627, 0.625, 24.187], [8.41, 8.209, 19.962], [3.138, 5.603, 22.034], [10.127, 9.754, 25.653], [1.379, 8.461, 25.284], [4.877, 9.712, 23.703], [1.379, 1.742, 23.897], [8.392, 9.469, 21.625], [1.372, 4.242, 21.543], [4.879, 4.463, 23.702], [6.628, 2.061, 25.713], [6.628, 9.752, 25.659], [4.878, 8.458, 25.286], [8.481, 2.719, 19.298], [8.377, 1.742, 23.896], [3.127, 0.625, 24.188], [1.638, 9.829, 18.384], [1.377, 6.991, 23.895], [4.991, 9.533, 21.533], [10.127, 5.876, 24.188], [4.879, 3.21, 25.286], [8.951, 0.877, 13.848], [7.034, 1.273, 14.132], [3.143, 0.32, 22.061], [0.26, 8.25, 11.937], [4.832, 2.916, 20.011], [2.888, 1.257, 18.258], [4.796, 5.896, 20.132], [6.351, 5.817, 16.712], [4.518, 6.388, 17.163], [7.892, 2.18, 15.995], [4.293, 3.153, 15.01], [1.378, 2.904, 19.945], [1.242, 2.256, 16.938], [3.122, 7.577, 16.649], [1.171, 3.576, 13.496], [2.952, 2.919, 13.659], [1.518, 5.816, 20.128], [8.659, 9.227, 16.872], [7.142, 9.143, 18.15], [3.124, 6.847, 20.246], [4.675, 0.455, 17.285], [5.184, 4.662, 15.304], [5.669, 8.629, 19.792], [0.54, 4.553, 14.826], [8.419, 4.995, 16.429], [6.574, 0.388, 21.945], [10.126, 6.322, 18.302], [6.483, 0.742, 18.248], [8.185, 3.326, 17.362], [5.589, 8.247, 14.177], [8.359, 5.637, 20.184], [1.744, 6.106, 16.535], [0.778, 1.681, 14.955], [10.492, 9.601, 14.893], [3.042, 9.728, 16.887], [6.331, 9.922, 14.385], [10.426, 5.693, 16.634], [2.988, 3.133, 16.353], [6.511, 3.987, 17.754]]}, "structure_after_r2SCAN": {"cell_angstrom": [10.5, 10.5, 31.0], "elements": "O O Si O O O O O O Si Si Si Si O O Si O Si O O O Si Si O O Si O O Si O O O O Si O Si Si O O Si O O O O O O O O Si O O O Si O O O O Si Si Si Si O Si Si O O O O O Si O O Hf O O Hf O Hf Hf O O O Hf Hf O O Hf O Hf O Hf O O O Hf O Hf O O O O O Hf O O O O O O O O O O O O O O O O Hf O O Hf Hf O O O Hf O O Hf Hf O O O Hf O O Hf Hf O Hf Hf Hf O Zr O O O O O Zr O O Nb O Zr Zr Nb O O O Zr Nb Zr O O O O O O O Nb Nb O O O O O O Nb O O", "tags": "110010010100100011101110111010101001111001101001011001010110000100111010212121212121211122222212111112212222111211112111111211222211222212212122111111111111111111111111111111111111111", "positions_angstrom": [[10.15, 2.831, 12.613], [4.413, 8.612, 9.898], [0.344, 5.976, 6.213], [9.718, 9.804, 5.401], [3.26, 4.458, 9.862], [4.152, 6.838, 7.9], [7.251, 0.693, 5.286], [8.808, 6.654, 11.176], [0.529, 8.757, 7.52], [10.023, 8.626, 16.026], [0.458, 9.596, 8.892], [3.5, 6.407, 6.472], [5.672, 3.712, 11.885], [6.832, 5.11, 6.763], [0.654, 3.058, 7.944], [5.507, 4.121, 6.631], [6.989, 10.386, 9.736], [9.392, 8.18, 11.087], [7.767, 5.572, 9.114], [6.113, 8.684, 7.905], [0.896, 2.394, 10.434], [4.164, 3.2, 9.34], [8.216, 5.227, 10.627], [4.323, 5.068, 6.016], [3.124, 6.742, 11.127], [1.418, 9.397, 11.732], [1.797, 4.733, 12.126], [5.189, 3.599, 8.139], [1.37, 2.014, 8.936], [5.562, 2.706, 5.759], [5.874, 2.897, 13.294], [8.28, 10.356, 7.489], [8.353, 9.278, 11.685], [6.818, 10.139, 8.172], [4.544, 0.043, 5.369], [10.552, 0.416, 14.019], [3.147, 5.159, 11.319], [5.318, 7.882, 12.245], [9.691, 8.813, 9.6], [5.759, 1.071, 5.922], [3.595, 9.379, 7.52], [4.464, 4.771, 12.189], [5.133, 2.817, 10.61], [9.48, 6.137, 7.142], [3.01, 2.096, 8.891], [8.721, 3.647, 7.493], [3.735, 7.748, 5.51], [1.559, 9.57, 10.111], [0.486, 8.895, 5.886], [9.03, 1.284, 10.694], [6.732, 6.926, 14.929], [1.92, 6.02, 6.69], [4.563, 8.34, 8.324], [9.305, 4.026, 10.516], [1.916, 9.595, 5.441], [6.987, 4.609, 11.498], [0.292, 7.362, 5.316], [3.974, 8.089, 11.355], [7.831, 0.212, 11.07], [8.717, 0.44, 6.017], [3.476, 9.358, 5.891], [0.119, 4.393, 5.734], [10.071, 3.192, 6.728], [9.897, 2.604, 11.023], [9.642, 1.796, 6.016], [0.574, 0.648, 8.516], [2.952, 9.078, 12.152], [0.904, 0.173, 12.623], [6.883, 0.924, 12.121], [8.234, 5.179, 7.63], [9.838, 7.093, 15.515], [5.866, 0.78, 7.519], [6.722, 5.826, 24.085], [10.292, 5.548, 21.889], [4.973, 6.94, 23.794], [6.8, 6.884, 20.247], [6.721, 4.453, 25.557], [4.967, 4.227, 21.452], [1.475, 3.163, 25.185], [6.861, 3.044, 21.451], [3.224, 4.454, 25.556], [3.97, 7.976, 14.71], [8.473, 8.413, 25.181], [3.22, 1.671, 20.301], [1.476, 9.668, 23.599], [0.328, 0.839, 17.971], [8.47, 4.226, 21.518], [10.096, 3.018, 21.48], [3.222, 5.826, 24.083], [3.222, 9.703, 25.557], [10.223, 0.58, 24.081], [10.223, 4.456, 25.558], [3.223, 2.013, 25.612], [6.723, 7.263, 25.61], [1.361, 9.43, 21.56], [1.474, 4.417, 23.602], [10.151, 6.87, 20.19], [10.466, 3.592, 17.238], [3.124, 7.933, 18.657], [6.655, 5.529, 21.929], [5.278, 1.47, 15.487], [8.471, 4.418, 23.602], [8.473, 3.162, 25.185], [10.159, 8.238, 21.856], [10.223, 2.015, 25.609], [3.222, 7.262, 25.608], [4.973, 1.691, 23.795], [10.223, 7.266, 25.609], [1.529, 0.326, 20.125], [1.015, 8.41, 19.801], [7.038, 6.977, 18.109], [8.471, 9.667, 23.597], [0.752, 8.598, 17.079], [10.24, 0.327, 21.881], [3.194, 3.092, 21.773], [3.278, 8.248, 21.385], [8.472, 6.942, 23.794], [8.468, 0.303, 20.014], [6.795, 8.223, 21.869], [6.65, 1.527, 20.055], [4.834, 0.392, 19.991], [5.615, 9.15, 16.841], [10.212, 1.548, 20.046], [6.723, 0.577, 24.085], [8.504, 8.161, 19.854], [3.232, 5.57, 21.931], [10.222, 9.706, 25.551], [1.474, 8.413, 25.181], [4.973, 9.664, 23.6], [1.474, 1.694, 23.794], [8.483, 9.416, 21.52], [1.464, 4.198, 21.438], [4.974, 4.415, 23.6], [6.724, 2.013, 25.611], [6.724, 9.704, 25.556], [4.974, 8.41, 25.184], [8.562, 2.666, 19.194], [8.473, 1.694, 23.794], [3.223, 0.577, 24.086], [1.728, 9.765, 18.296], [1.473, 6.943, 23.793], [5.083, 9.49, 21.437], [10.222, 5.828, 24.086], [4.974, 3.162, 25.183], [9.015, 0.781, 13.796], [7.101, 1.2, 14.076], [3.232, 0.278, 21.965], [0.298, 8.219, 11.92], [4.918, 2.876, 19.919], [2.982, 1.193, 18.187], [4.88, 5.853, 20.03], [6.414, 5.732, 16.627], [4.604, 6.34, 17.115], [7.982, 2.125, 15.893], [4.371, 3.082, 14.892], [1.472, 2.856, 19.852], [1.32, 2.204, 16.856], [3.234, 7.53, 16.553], [1.22, 3.487, 13.442], [2.998, 2.823, 13.572], [1.624, 5.758, 20.023], [8.683, 9.181, 16.733], [7.19, 9.078, 18.04], [3.214, 6.814, 20.143], [4.732, 0.42, 17.173], [5.179, 4.627, 15.228], [5.756, 8.587, 19.697], [0.659, 4.455, 14.811], [8.503, 4.941, 16.352], [6.67, 0.342, 21.845], [10.217, 6.268, 18.217], [6.541, 0.682, 18.144], [8.281, 3.263, 17.262], [5.684, 8.164, 14.104], [8.448, 5.591, 20.089], [1.823, 6.108, 16.442], [0.835, 1.62, 14.882], [10.595, 9.522, 14.813], [3.091, 9.688, 16.771], [6.436, 9.832, 14.298], [10.515, 5.636, 16.547], [3.103, 2.99, 16.271], [6.588, 3.907, 17.642]]}, "run_times": ["melt and quench of 2 cells with the learned potential PET-MAD, 64 runs (183 atoms): 2,606 to 5,944 s each on 4 vCPUs (AMD EPYC, Intel Xeon).", "r²SCAN relaxation, 127 runs (183 atoms): 111 to 763 s each on 16 vCPUs (AMD EPYC, Intel Xeon).", "HSE06 single point, 4 runs (183 atoms): 611 to 882 s each on 16 vCPUs (AMD EPYC, Intel Xeon)."]}